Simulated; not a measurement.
{"formula": "C14H18ClN3O4", "space_group": "P-1", "property": "Bader charges", "method": {"name": "r²SCAN+rVV10, with Bader's analysis of the density", "program": "our DFT code", "known_error": "In our tests on over 100 crystals, our DFT code's and VASP's mean charges of an element differed by 0.01 e in the median, and by about 0.3 e at most, in perchlorates, where our DFT code's match a calculation with all the electrons."}, "notes": ["Sites are numbered by element in the order of the structure's list, and are given only where an element's atoms differ by 0.05 e or more.", "A Bader charge is not an oxidation state: in a salt it's usually smaller, and in an alloy it also counts how the atoms share the space.", "Our own script averages the atoms' charges, and gives any maximum of the density on a bond between two like atoms of a non-metal or metalloid to those atoms.", "The remaining notes are on the crystal's structure and ground state.", "In a crystal of molecules, the gap in r²SCAN+rVV10 was typically 35 to 45% narrower than by G₀W₀ in our tests."], "values": {"mean_charges_e": {"C": 0.25, "H": 0.29, "O": -1.24, "N": -1.0, "Cl": -0.75}, "charges_of_unlike_sites_e": {"C1": -0.02, "C2": -0.01, "C3": -0.03, "C4": -0.03, "C5": 0.55, "C6": -0.03, "C7": 1.46, "C8": -0.06, "C9": 0.69, "C10": 0.02, "C11": 0.48, "C12": -0.01, "C13": 0.02, "C14": 0.5, "H1": 0.09, "H2": 0.06, "H3": 0.08, "H4": 0.6, "H5": 0.07, "H6": 0.62, "H7": 0.05, "H8": 0.6, "H9": 0.51, "H10": 0.63, "H11": 0.64, "H12": 0.07, "H13": 0.12, "H14": 0.14, "H15": 0.08, "H16": 0.57, "H17": 0.1, "H18": 0.15, "N1": -0.87, "N2": -0.76, "N3": -1.38}, "mean_basin_volumes_Å3": {"C": 9.6, "H": 4.4, "O": 18.3, "N": 12.2, "Cl": 34.9}}, "structure": {"cell": {"a": 7.398, "b": 7.997, "c": 12.381, "alpha": 98.04, "beta": 93.79, "gamma": 92}, "sites": [["C", "2i", 0.0039, 0.2911, 0.1768], ["C", "2i", 0.0237, 0.0246, 0.2459], ["C", "2i", 0.0499, 0.1236, 0.1634], ["C", "2i", 0.0477, 0.9041, 0.6591], ["C", "2i", 0.0729, 0.6375, 0.7283], ["C", "2i", 0.0987, 0.7356, 0.6436], ["C", "2i", 0.1764, 0.6768, 0.5387], ["C", "2i", 0.3215, 0.1852, 0.5099], ["C", "2i", 0.35, 0.2954, 0.4244], ["C", "2i", 0.429, 0.8574, 0.8791], ["C", "2i", 0.428, 0.2344, 0.3214], ["C", "2i", 0.4531, 0.9773, 0.8097], ["C", "2i", 0.4751, 0.0691, 0.2905], ["C", "2i", 0.4798, 0.6944, 0.8462], ["H", "2i", 0.0273, 0.369, 0.1138], ["H", "2i", 0.0604, 0.8939, 0.2365], ["H", "2i", 0.0659, 0.9775, 0.5933], ["H", "2i", 0.0696, 0.7066, 0.075], ["H", "2i", 0.1089, 0.0711, 0.0888], ["H", "2i", 0.1409, 0.4338, 0.7896], ["H", "2i", 0.1826, 0.1953, 0.5349], ["H", "2i", 0.2217, 0.5989, 0.0306], ["H", "2i", 0.2174, 0.4461, 0.5895], ["H", "2i", 0.2882, 0.6896, 0.3314], ["H", "2i", 0.3005, 0.6915, 0.2037], ["H", "2i", 0.3402, 0.0522, 0.4829], ["H", "2i", 0.3703, 0.886, 0.9569], ["H", "2i", 0.4159, 0.1067, 0.833], ["H", "2i", 0.4129, 0.2283, 0.5826], ["H", "2i", 0.4141, 0.4739, 0.2698], ["H", "2i", 0.4529, 0.9747, 0.3431], ["H", "2i", 0.4659, 0.5927, 0.8947], ["O", "2i", 0.1211, 0.4748, 0.7171], ["O", "2i", 0.1907, 0.7669, 0.4663], ["O", "2i", 0.2019, 0.7061, 0.0761], ["O", "2i", 0.3687, 0.6724, 0.2718], ["N", "2i", 0.2334, 0.5141, 0.5265], ["N", "2i", 0.3076, 0.4519, 0.4345], ["N", "2i", 0.4529, 0.3471, 0.2508], ["Cl", "2i", 0.2232, 0.3511, 0.9287]], "relaxed_in": "r²SCAN+rVV10", "starting_structure": "a measured one from the Crystallography Open Database"}, "ground_state": {"method": "r²SCAN+rVV10", "program": "our DFT code", "energy_above_hull_meV_per_atom": 188, "magnetic_order": "none"}, "notes_on_the_results": {"notes": ["The remaining notes are on the crystal's structure and ground state.", "Its volume ends 6% smaller than in the measured structure from which it began. The calculation leaves out thermal and zero-point expansion."]}, "run_times": {"this_property": ["Our DFT code, r²SCAN+rVV10 single point with Bader charges (80 atoms, 60 k-points): 40 s on 16 vCPUs (AMD EPYC)."]}}